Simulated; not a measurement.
{"formula": "C3H4N4", "space_group": "P2_1/c", "property": "band gap", "method": {"name": "HSE06, without phonons or spin–orbit coupling, but for the values that name the coupling", "program": "dft", "known_error": ""}, "notes": ["Coordinates of k are in the reciprocal axes of the conventional cell."], "structure": {"cell": {"a": 5.036, "b": 13.555, "c": 7.064, "beta": 123.6}, "sites": [["C", "4e", -0.0239, 0.1817, 0.1809], ["C", "4e", 0.1492, 0.0989, 0.9914], ["C", "4e", 0.2607, 0.1566, 0.3848], ["H", "4e", 0.1154, 0.5788, 0.8509], ["H", "4e", 0.2012, 0.7265, 0.3175], ["H", "4e", 0.2679, 0.0214, 0.8017], ["H", "4e", 0.3154, 0.1773, 0.551], ["N", "4e", 0.0829, 0.6539, 0.5173], ["N", "4e", 0.1033, 0.0675, 0.7971], ["N", "4e", 0.4302, 0.0748, 0.1864], ["N", "4e", 0.4809, 0.1049, 0.381]], "relaxed_in": "r²SCAN+rVV10", "starting_structure": "a measured one from the Crystallography Open Database"}, "values": {"band_gap_eV": 3.54, "gap_type": "direct", "valence_top_at": "zone-boundary point k = (0.5, 0, 0)", "conduction_bottom_at": "zone-boundary point k = (0.5, 0, 0)", "least_direct_gap_eV": 3.54, "band_gap_with_spin_orbit_eV": 3.54}, "ground_state": {"method": "r²SCAN+rVV10", "program": "dft", "energy_above_hull_meV_per_atom": 246, "band_gap_eV": 2.35, "magnetic_order": "none"}, "notes_on_the_results": {"notes": ["Spin–orbit coupling doesn't change the gap in r²SCAN on this structure, and so is taken not to change HSE06's.", "The remaining notes are on the crystal's structure and ground state.", "Its volume ends 9% smaller than in the measured structure from which it began. The calculation leaves out thermal and zero-point expansion."]}, "run_times": {"this_property": ["HSE06 single point with band energies (44 atoms, 24 k-points, bands at 4 k-points): 39 s on 16 vCPUs (Intel Xeon).", "r²SCAN single point (44 atoms, 24 k-points): 19 s on 4 vCPUs (Intel Xeon).", "r²SCAN single point (44 atoms, 108 k-points): 31 s on 16 vCPUs (Intel Xeon).", "r²SCAN single point with band energies, 2 runs (44 atoms, 24 k-points): 9 s (bands at 5 k-points) and 16 s (bands at 64 k-points) on 16 vCPUs (Intel Xeon).", "r²SCAN+SOC single point with band energies (44 atoms, 24 k-points, with a search for the band edges over many further k-points): 27 s on 16 vCPUs (Intel Xeon).", "Together these used 34 vCPU-minutes.", "Of these, the runs added for a study of the band edges with spin–orbit coupling (methods run: r²SCAN, r²SCAN+SOC) used 23 vCPU-minutes.", "A calculation may also rest on runs that weren't added for it."]}}